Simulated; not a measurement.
{"step": "Si2H6* → SiH3SiH2* + H*", "covered_by": "CH3*, 6 in the cell, or 3.8 a nm²", "face": "PtSi(011)", "about": "Part of a network of reactions for the thermal atomic layer deposition of PtSi on itself. The slab was cut from the crystal at rev-vdW-DF2's lattice (a = 5.657, b = 3.626, c = 5.967 Å), and is 8.2 Å thick, with its lowest 50% of atoms held and Si outermost. In rev-vdW-DF2 it had the lowest surface energy of 37 endings of 9 low-index faces that aren't polar, each in its smallest cell, at chemical potentials midway between those of the film's equilibria with its two neighbouring solids. In rev-vdW-DF2's tests of this slab with Cl, CO and an adatom, a finer k-mesh than the energies' moved an energy of adsorption by up to 0.02 eV (1.4%), and more held layers by 0.11 eV (9.7%), where the percentages are of those energies' mean size.", "method": "Plane-wave PAW DFT in our DFT code. rev-vdW-DF2 made the structures and vibrations, from starts that learned potentials proposed, and r²SCAN+rVV10, optB88-vdW and RPBE are single points on those structures. optB88-vdW is close kin to rev-vdW-DF2, so their agreement shows little. RPBE has no dispersion, so it binds large fragments too weakly, to the slab and to each other. A star marks what is adsorbed. Energies are electronic, with no zero-point energy unless they say so. PET-MAD ran with D3 dispersion. The slab is Pt48Si48, with its lowest 48 atoms held, in a cell of 1.58 nm² by 25 Å, with a dipole correction. Its k-mesh is 2×2 shifted for structures and 2×2 shifted for energies, which are extrapolated from a Gaussian smearing of 0.2 eV. Each energy had a search for lower electronic states. rev-vdW-DF2's also tested for a magnet, and the other methods have spin only where it found one. In a bond or a structure the slab's atoms are marked (s) and the layer's (l), and z is from the slab's highest atom under the layer alone. Atoms count as bonded within 1.22 times the sum of their covalent radii plus 0.1 Å, and hollows of different stacking aren't told apart. Wavenumbers are with the slab held still, so by the reduced mass the stretch of a bond to one of its atoms is too low, by up to about half where that atom is much the lighter. The layer is held still too, so the stretch of a heavy atom's bond to one of its light atoms can be several times too low. The layer's copies are spectators, and whatever the equation names is added to them. Every structure has that same count, which stay whole on the slab but are arranged anew, and its energy is taken against the layer alone, as its own search arranged it, which needn't be the lowest way. What is added can squeeze the spectators into the rest of a small cell, which can cost more than on a wide face at this coverage. Only a metal atom that is added, bare or in a complex, may bond to spectators, and not if one of its ligands is their like. Any other bond to one counts as another species, and so as another step. Whether such a layer would form, or last at a process's temperature, isn't tested here. Each reactant and product is at its lowest found, in a cell of its own with the whole layer. But Si2H6* was sought by landing the free molecule, so a lower form may lie behind a barrier. A path may pass through such a form, and the values still count from the given one.", "the_layer_alone_in_rev-vdW-DF2": {"copies_by_their_bonds": {"C to 1 Si": 6}}, "search": "The learned potential PET-MAD began 18 scans and 40 guesses with the bonds half made, tried tops in 64 further arrangements of the spectators, and refined the lowest. A further search put DFT's top on the clean face among the spectators. DFT tried only the lowest few paths, and a lower one may exist. Moves between sites, of the spectators too, are taken to be faster than the step.", "known_errors": ["Against 15 barriers of small molecules on Ru, Rh, Ir and NiAl, derived from measurements (three are those of functionals that match molecular beams, one of them RPBE), the mean absolute error was 0.41 eV (46% of the mean size) in rev-vdW-DF2, 0.50 (55%) in r²SCAN+rVV10, 0.35 (39%) in optB88-vdW and 0.16 (18%) in RPBE. On average rev-vdW-DF2 put the 7 from the gas 0.56 eV (77%) too low, the 5 splittings on the surface 0.29 eV (31%) too low and the 3 recombinations 0.28 eV (22%) too high. In rev-vdW-DF2, 29 differences between them of over 0.2 eV (0.87 on average) were 58% off, and 86% had the right sign. So rev-vdW-DF2 missed our pass mark (0.2 eV and 25%, with differences under 50% off and 85% right in sign). RPBE met it. Trends between faces are barely tested. No measured case had a halogen, a precursor or a large ligand, or was on Mo or a silicide.", "That check is of clean faces. Among spectators only two values were checked, water's binding among O on Ru and CO's barrier to burning among O on Rh (with 0.44 of a layer, against the measured 0.5), and the mean absolute error was 0.18 eV (20% of the mean size) in rev-vdW-DF2, 0.33 (37%) in r²SCAN+rVV10, 0.18 (21%) in optB88-vdW and 0.27 (30%) in RPBE. These are too few for a pass.", "A lower arrangement may exist. A fragment that is no step's reactant has seldom had such a start.", "Of 161 random states and tops on covered faces, a search twice as long from another seed found one lower by over 0.1 eV for 29 (18%), by 1.12 eV at most, and only a higher one for 25. It found one for 1 of the 2 that had none.", "In 14 random cases with no spin in the narrower cells, VASP's r²SCAN+rVV10 gave the saddles' heights over their two ends within 0.008 eV of this program's on average (1.0% of their mean size), and 0.04 eV at worst."], "outcome": "The top is a saddle that was converged on DFT's forces, with a negative curvature along its mode. DFT relaxations from its two sides gave the structures before and after it. Those could stop at 0.05 eV/Å, so either may be a shelf and no true minimum.", "top_above_the_reactants_eV": {"covered": {"rev-vdW-DF2": 0.29, "r²SCAN+rVV10": 0.25, "optB88-vdW": 0.36, "RPBE": 0.37, "range": "0.12 eV, 38% of their mean size (0.11 eV without RPBE)"}, "clean": {"rev-vdW-DF2": 0.25, "r²SCAN+rVV10": 0.18, "optB88-vdW": 0.33, "RPBE": 0.28}}, "top_above_the_free_molecule_eV": {"covered": {"rev-vdW-DF2": -0.14, "r²SCAN+rVV10": -0.21, "optB88-vdW": -0.19, "RPBE": 0.62, "range": "0.83 eV, 286% of their mean size (0.07 eV without RPBE)", "signs": "differ, but only by RPBE's"}, "clean": {"rev-vdW-DF2": -0.1, "r²SCAN+rVV10": -0.19, "optB88-vdW": -0.11, "RPBE": 0.49}}, "top_above_the_products_eV": {"covered": {"rev-vdW-DF2": 1.58, "r²SCAN+rVV10": 1.82, "optB88-vdW": 1.58, "RPBE": 1.56, "range": "0.26 eV, 16% of their mean size (0.24 eV without RPBE)"}, "clean": {"rev-vdW-DF2": 1.65, "r²SCAN+rVV10": 1.9, "optB88-vdW": 1.67, "RPBE": 1.64}}, "reaction_energy_eV": {"covered": {"rev-vdW-DF2": -1.28, "r²SCAN+rVV10": -1.58, "optB88-vdW": -1.22, "RPBE": -1.19, "range": "0.39 eV, 30% of their mean size (0.36 eV without RPBE)", "signs": "agree"}, "clean": {"rev-vdW-DF2": -1.4, "r²SCAN+rVV10": -1.71, "optB88-vdW": -1.34, "RPBE": -1.36}}, "rise_of_the_top_from_the_clean_face_eV": {"rev-vdW-DF2": -0.04, "r²SCAN+rVV10": -0.02, "optB88-vdW": -0.07, "RPBE": 0.13, "range": "0.20 eV, of values near zero (0.05 eV without RPBE)", "signs": "differ, but only by RPBE's"}, "rates": {"about": "By transition-state theory, at kT/h over the highest in free energy of the top and the two sides, with no tunnelling, diffusion or count of equivalent paths. Where two fragments meet, a constant is per site, and is to be multiplied by both coverages. The adsorbate's atoms vibrate harmonically on a rigid slab, with imaginary modes and those under 50 cm⁻¹ raised to that, which understates the entropy of what is loosely bound. They leave out the layer's own vibrations and the entropy of its arrangements.", "°C": [200, 300, 400], "forward": {"rev-vdW-DF2_zero_point_change_to_the_top_eV": -0.08, "rev-vdW-DF2_prefactor_over_the_top_at_300_°C_per_s": "5.6e+11", "log10_rate_constant_per_s": {"rev-vdW-DF2": [9.5, 9.9, 10.2], "r²SCAN+rVV10": [10.0, 10.3, 10.5], "optB88-vdW": [8.7, 9.3, 9.6], "RPBE": [8.6, 9.2, 9.6], "range": [1.4, 1.1, 0.9], "range_without_RPBE": [1.3, 1.0, 0.9]}}, "backward": {"rev-vdW-DF2_zero_point_change_to_the_top_eV": -0.08, "rev-vdW-DF2_prefactor_over_the_top_at_300_°C_per_s": "8.6e+12", "log10_rate_constant_per_s": {"rev-vdW-DF2": [-3.0, -0.2, 1.8], "r²SCAN+rVV10": [-5.7, -2.4, -0.1], "optB88-vdW": [-3.1, -0.3, 1.7], "RPBE": [-2.9, -0.1, 1.9], "range": [2.8, 2.3, 2.0], "range_without_RPBE": [2.7, 2.2, 1.9]}}, "from_the_gas": {"about": "Of an ideal gas that is trapped at every collision, and then either leaves or takes this step, on 15 sites a nm². It assumes a free way to where the path begins, which may be a ready hole in the layer, so the real chance may be orders of magnitude lower.", "collisions_per_site_and_s_at_10_Pa": [10000.0, 9300.0, 8600.0], "log10_chance_per_collision_if_the_way_in_is_free": {"rev-vdW-DF2": [-1.5, -1.7, -1.8], "r²SCAN+rVV10": [-0.8, -1.1, -1.3], "optB88-vdW": [-1.0, -1.3, -1.5], "RPBE": [-9.6, -8.4, -7.5], "range": [8.8, 7.3, 6.2], "range_without_RPBE": [0.7, 0.6, 0.5]}}}, "in_rev-vdW-DF2": {"apart": {"Si2H6*": "it lies clear of the slab", "H*": "H to 1 Si", "SiH3SiH2*": "Si to 1 Si"}, "along_the_path": {"before": {"eV_against_the_top_on_the_structures_mesh": -0.23, "parting_Si5–H6_Å": 1.5, "bonded": "no bond to the slab"}, "top": {"eV_against_the_top_on_the_structures_mesh": 0.0, "parting_Si5–H6_Å": 1.66, "bonded": "Si to 1 Si; H to 1 Si"}, "after": {"eV_against_the_top_on_the_structures_mesh": -1.5, "parting_Si5–H6_Å": 3.57, "bonded": "Si to 1 Si; H to 1 Si"}}, "at_the_top": {"bonds_to_the_slab_Å": {"Si5–Si(s)": [2.79], "H6–Si(s)": [1.88]}, "own_bonds_Å": {"Si1–H2": 1.5, "Si1–H3": 1.5, "Si1–H4": 1.5, "Si1–Si5": 2.35, "Si5–H6": 1.66, "Si5–H7": 1.51, "Si5–H8": 1.5}, "bader_charge_e": -0.2, "bader_charges_e": {"Si1": 1.88, "H2": -0.65, "H3": -0.65, "H4": -0.65, "Si5": 1.64, "H6": -0.51, "H7": -0.63, "H8": -0.64}, "work_function_eV": {"the_layer_alone": 4.23, "with_it": 4.42}, "wavenumbers_cm-1": "269i 46 55 78 106 156 275 388 399 459 582 609 656 753 832 885 895 913 1184 2015 2103 2107 2129 2137", "to_the_nearest_spectators_Å": ["H2–H(l) 2.43", "H3–H(l) 2.78", "H8–H(l) 3.22"], "structure_Å": "Si1 0.00 0.00 2.89; H2 1.18 -0.13 1.99; H3 -1.00 -1.04 2.49; H4 0.47 -0.29 4.29; Si5 -0.93 2.14 2.61; H6 -0.66 3.39 1.54; H7 -0.22 2.95 3.69; H8 -2.38 2.15 3.01; Si(s) -1.50 1.28 0.02; Si(s) -0.38 4.42 0.00; H(l) 3.29 -1.26 2.42; H(l) -3.68 -0.36 2.24; H(l) -4.87 3.91 1.96"}}, "notes": ["In RPBE the reactant lies above the free molecule at this structure, so barriers and rates from that state mean little there."], "doubts": ["The barrier to getting through the layer from the gas has no estimate here, and may be what limits this step."], "run_times": ["a search for a fragment's layers with the learned potential PET-MAD (176 atoms): 6,573 s on 16 vCPUs (AMD EPYC).", "anneals by molecular dynamics, and relaxations with a learned potential, and not DFT (120 atoms): 118 s on one shared H100.", "relaxations with a learned potential, and not DFT (120 atoms): 1 s on one shared H100.", "rev-vdW-DF2 relaxation of a slab in our DFT code, 4 runs (120 atoms): 216 to 423 s each on 16 vCPUs (AMD EPYC).", "rev-vdW-DF2 single point on a slab in our DFT code, with a search for lower electronic states, 3 runs (120 to 128 atoms): 105 to 474 s each on 16 vCPUs (AMD EPYC, Intel Xeon).", "a search for a fragment's poses with the learned potential PET-MAD (104 atoms): 205 s on 16 vCPUs (AMD EPYC).", "a search for a step's saddles with the learned potential PET-MAD, 3 runs (104 to 128 atoms): 864 to 1,774 s each on 16 vCPUs (AMD EPYC, Intel Xeon).", "a search for a fragment's poses among spectators with the learned potential PET-MAD (128 atoms): 637 s on 16 vCPUs (Intel Xeon).", "rev-vdW-DF2 search for a saddle and its ends in our DFT code, with the learned potential PET-MAD choosing the steps (128 atoms): 1,552 s on 16 vCPUs (Intel Xeon).", "r²SCAN+rVV10 single point on a slab in our DFT code, with a search for lower electronic states, 2 runs (120 to 128 atoms): 153 to 239 s each on 16 vCPUs (AMD EPYC).", "optB88-vdW single point on a slab in our DFT code, with a search for lower electronic states, 2 runs (120 to 128 atoms): 70 to 94 s each on 16 vCPUs (AMD EPYC, Intel Xeon).", "RPBE single point on a slab in our DFT code, with a search for lower electronic states, 2 runs (120 to 128 atoms): 36 to 45 s each on 16 vCPUs (AMD EPYC).", "rev-vdW-DF2 force constants of an adsorbate by finite differences in our DFT code, 2 runs (128 atoms): 564 to 990 s each on 16 vCPUs (AMD EPYC, Intel Xeon)."]}